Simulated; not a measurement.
{"material": "Fd-3m LiGa(111) on P6₃/mmc Co(0001)", "family": "joints between two conductors", "design": {"substrate": "Co", "film": "LiGa", "fit": 1}, "method": "One abrupt interface between two stoichiometric slabs in vacuum, at 0 K, with the film strained to the substrate. Indices are on the axes of each space group's standard setting. Each crystal was relaxed beforehand in r²SCAN+rVV10 in VASP. The learned potential PET-MAD ranked its faces and endings, and with D3 chose the arrangement, and but for magnetic metals and some other magnets set the film's thinning and inner displacements and each slab's far face, which DFT holds as they are. r²SCAN+rVV10 in our DFT code (PAW, 480 eV, dipole correction) relaxed up to 6 Å on each side of the interface, and the same atoms of each slab alone, for up to three pairs of endings. The values are those of the pair with the highest work of separation less the cost of its two cuts, which is the potential's less what the bare slabs gain in DFT.", "check_against_measurements": {"summary": "The works were compared with published values for 30 pairs. The 6 pairs of solid elements, whose values rest on estimated surface energies, were 0.27 J/m² off (root mean square), but the 24 of a metal on a carbide, nitride or boride, mostly measured as liquid drops and then raised by 28% (the median by which the solid metals' calculated surface energies exceed their liquids' measured surface tensions), were 1.3 J/m² too high on average, and their differences hardly beat predicting none (1.15 against 1.26 J/m²). The work functions of 41 faces, nearly all of elements, were 0.31 eV off, and 0.11 eV too low on average. Works between other compounds, and the distance, are unchecked. About a fifth of the library was added after this comparison: most of its magnets, ordered alloys and semimetals, every crystal of over 24 atoms, and those with Pr, Nd or a noble gas.", "properties": {"work of separation": {"bar": "missed, with an error in a change of 1.18 J/m², against a bar of 0.45 and 1.44 for predicting no change", "least_change_taken_as_resolved": "1.45 J/m²"}, "contact potential": {"bar": "missed, with an error in a change of 0.41 eV, against a bar of 0.30 and 0.82 for predicting no change", "least_change_taken_as_resolved": "0.45 eV"}}}, "warnings": ["Nothing tests how far the two crystals would react in time, or whether this interface could be grown. Other faces, endings or oxygen contents can give very different values."], "substrate": {"formula": "Co", "space_group": "P6_3/mmc", "lattice_lengths_A": [2.466, 2.466, 4.003], "face": "(0001)", "cells_in_the_ending": 1, "outer_planes_before_relaxing": "Co, Co at 2.0 Å", "bare_work_function_eV": 5.09}, "film": {"formula": "LiGa", "space_group": "Fd-3m", "lattice_lengths_A": [6.139, 6.139, 6.139], "face": "(111)", "cells_in_the_ending": 1, "outer_planes_before_relaxing": "Li, Ga at 0.9 Å, Ga at 1.8 Å, Li at 2.7 Å", "on_the_relaxed_bare_face": "each element's outermost atom lies at a depth of 0.0 Å for Li and 1.1 Å for Ga", "note": "The lattice lengths are the unstrained crystal's, and the bare levels the strained film's.", "bare_work_function_eV": 3.02}, "fit": "1 cell of LiGa(111) on 3 of Co(0001), with [1-10] along [1-100], in 15.8 Å² and 34 atoms; the film is strained by −1.6% and −1.6% in the plane and +0.4% along its normal", "values": {"work_of_separation_J_per_m2": 1.98, "shortest_distance_across_A": 2.45, "contact_potential_eV": -2.07}, "standard_errors": {}, "definitions": {"work_of_separation_J_per_m2": "The energy to part the interface into two relaxed slabs, with the film still strained.", "shortest_distance_across_A": "The shortest distance between an atom of the substrate and one of the film.", "contact_potential_eV": "The film's work function less the substrate's, on the bare faces that join."}, "search": ["the learned potential PET-MAD, with D3's dispersion, relaxed 32 placings, and has a work of separation of 2.78 J/m² for this one", "Co ends, before relaxing and in one cell of its face, in Co, Co at 2.0 Å", "LiGa ends, before relaxing and in one cell of its face, in Li, Ga at 0.9 Å, Ga at 1.8 Å, Li at 2.7 Å", "the potential has no spin, and was given Ni in place of Co", "in the search, ferromagnetic Co kept its bulk's structure throughout"], "other_endings": [], "bonding": "shortest distance across 2.45 Å (Li–Co, the film's atom first); contacts within 1.17 times their covalent radii and 0.7 Å of both atoms' shortest: Li–Co 19.0 per nm² at 2.45–2.46 Å, Ga–Co 19.0 per nm² at 2.62 Å", "structure": {"cell_A": [[0.0, 4.272, 0.0], [-3.699, -2.136, 0.0], [0.0, 0.0, 38.4]], "symbols": "Co Co Co Co Co Co Co Co Co Co Co Co Co Co Co Co Co Co Li Ga Ga Li Li Ga Ga Li Li Ga Ga Li Li Ga Ga Li", "substrate_atoms": 18, "positions_from_the_learned_potential_A": [[-2.47, 1.42, 6.76], [-1.23, 0.71, 8.76], [-2.47, 1.42, 10.76], [-1.23, 0.71, 12.76], [-2.47, 1.42, 14.76], [-1.23, 0.71, 16.77], [-0.0, 1.42, 6.76], [-2.47, -1.42, 8.76], [-0.0, 1.42, 10.76], [-2.47, -1.42, 12.76], [-0.0, 1.42, 14.76], [-2.47, -1.42, 16.77], [-1.23, 3.56, 6.76], [-0.0, 2.85, 8.76], [-1.23, 3.56, 10.76], [-0.0, 2.85, 12.76], [-1.23, 3.56, 14.76], [-0.0, 2.85, 16.77], [-0.03, 1.41, 31.64], [-1.26, -0.73, 30.57], [-2.49, 1.41, 29.86], [-0.03, 1.41, 28.89], [-1.26, -0.73, 27.94], [-2.49, 1.41, 27.03], [-0.03, 1.41, 26.16], [-1.26, -0.73, 25.27], [-2.49, 1.41, 24.38], [-0.03, 1.41, 23.48], [-1.26, -0.73, 22.57], [-2.49, 1.41, 21.53], [-0.02, 1.41, 20.97], [-1.25, -0.72, 19.77], [-2.48, 1.42, 18.79], [-0.01, 1.42, 18.63]], "relaxed_positions_A": [[-2.47, 1.42, 6.76], [-1.23, 0.71, 8.76], [-2.47, 1.42, 10.76], [-1.23, 0.71, 12.72], [-2.47, 1.42, 14.77], [-1.27, 0.7, 16.71], [0.0, 1.42, 6.76], [-2.47, -1.42, 8.76], [0.0, 1.42, 10.76], [-2.47, -1.43, 12.72], [-0.0, 1.43, 14.8], [-2.44, -1.44, 16.71], [-1.23, 3.56, 6.76], [0.0, 2.85, 8.76], [-1.23, 3.56, 10.76], [0.0, 2.84, 12.72], [-1.24, 3.56, 14.76], [-0.0, 2.88, 16.72], [-0.03, 1.4, 31.73], [-1.26, -0.74, 30.66], [-2.49, 1.4, 29.95], [-0.03, 1.4, 28.98], [-1.27, -0.74, 28.02], [-2.5, 1.4, 27.12], [-0.03, 1.4, 26.25], [-1.26, -0.73, 25.36], [-2.49, 1.4, 24.47], [-0.03, 1.4, 23.57], [-1.25, -0.71, 22.67], [-2.49, 1.41, 21.64], [-0.02, 1.41, 21.02], [-1.25, -0.73, 19.81], [-2.47, 1.42, 18.92], [-0.01, 1.41, 18.69]], "largest_force_eV_per_A": 0.035}, "run_times": ["structure search with the learned potential PET-MAD and D3 (34 atoms): 78 s on 16 vCPUs (AMD EPYC).", "r²SCAN+rVV10 relaxation of a slab in our DFT code, 3 runs (16 to 34 atoms): 29 to 178 s each on 16 vCPUs (AMD EPYC, Intel Xeon).", "r²SCAN+rVV10 single point of a slab in our DFT code, 3 runs (16 to 34 atoms): 14 to 191 s each on 16 vCPUs (AMD EPYC, Intel Xeon)."]}